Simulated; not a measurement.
{"formula": "SrRu2B2", "space_group": "I4/mmm", "property": "phonon-limited electrical resistivity", "method": {"name": "Harmonic phonons and their coupling to the electrons by linear response in r²SCAN, without spin–orbit coupling, and then the Boltzmann equation, whose result our own script scales to the converged plasma energy", "program": "dft", "known_error": "In our tests it gave 0.35 to 1.6 times the measured resistivities of 37 compounds, and typically 0.85 times."}, "notes": ["The mesh of phonons stands for a supercell 11 Å wide. The electrons' smearing of 0.4 eV, with which the phonons were calculated, can hide a weak charge-density wave. For the sums over the Fermi surface, the phonons and their coupling were interpolated onto a much denser mesh.", "The resistivity that is given without an axis is the inverse of the conductivity's mean over directions, the mean free path is a mean too, and the plasma energy a root mean square.", "In our tests on 20 superconductors, λ in r²SCAN was typically 1.5 times the value inferred from experiment."], "caution": "Some of these results are doubtful; see the notes after them.", "values": {"resistivity_300K_microohm_cm": 58, "resistivity_by_axis_300K_microohm_cm": {"a": 41, "c": 330}, "resistivity_rise_300K_percent_per_K": 0.4, "resistivity_77K_microohm_cm": 7.8, "resistivity_of_8nm_wire_along_best_of_three_axes_300K_microohm_cm": 59, "current_weighted_mean_free_path_300K_nm": 4.9, "drude_lifetime_300K_fs": 14, "electronic_thermal_conductivity_by_wiedemann_franz_300K_W_per_m_K": 13, "plasma_energy_eV": 2.5, "plasma_energy_by_axis_eV": {"a": 3.0, "c": 1.0}, "root_mean_square_fermi_speed_1e6_m_per_s": 0.3, "states_of_both_spins_at_fermi_level_per_eV_per_atom": 0.43, "electron_phonon_coupling_lambda": 0.37, "transport_electron_phonon_coupling": 0.35, "phonon_energy_below_which_half_of_the_transport_coupling_lies_meV": 18, "phonon_energy_below_which_half_of_the_resistivity_at_77K_lies_meV": 12}, "structure": {"cell": {"a": 4.007, "c": 10.434}, "sites": [["Sr", "2a", 0, 0, 0], ["Ru", "4d", 0, 0.5, 0.25], ["B", "4e", 0, 0, 0.3068]], "relaxed_in": "r²SCAN", "starting_structure": "a calculated one, made by putting other elements into a structure from the Materials Project or the Crystallography Open Database and relaxing it with the learned potential PET-OMat"}, "ground_state": {"method": "r²SCAN", "program": "dft", "energy_above_hull_meV_per_atom": 0, "magnetic_order": "none"}, "notes_on_the_results": {"notes": ["In μΩ cm, the resistivity is 1207 times the transport coupling, λ_tr, over the square of the plasma energy in eV, times 0.90 for how fully 300 K excites the phonons, and times 0.96 for the rest: the current favours the states that scatter least, and the bands change within kT of the Fermi level. The rise with temperature and the value at 77 K are by Ziman's formula, which at 77 K lay 10 to 80% above the full Boltzmann equation in our tests.", "The wire is a square one along a, the best of three directions at right angles, whose walls scatter every electron diffusely. Wires in other directions may differ: in our two tests on cubic metals, they gave up to 7% more in NiAl, and about twice as much in ReO₃.", "The mean free path isn't scaled to the converged plasma energy, and its convergence with the mesh for the Fermi surface wasn't checked. With an eighth of the points on the mesh for the Fermi surface, the resistivity comes out 3% lower, and changes by up to 3% along single directions, and the wire's differs by 1%. The full mesh's density of states is within 3% of the converged one. The phonons' own mesh wasn't refined. At q = (0.5, 0, 0.5) in the reciprocal axes of the cell that is given, where a distortion would double the primitive cell, the phonons are merely interpolated, so an instability there could be missed."]}, "run_times": {"this_property": ["r²SCAN single point, 2 runs (5 atoms): 6 s (128 k-points) and 10 s (1,125 k-points) on 4 vCPUs (Intel Xeon).", "r²SCAN relaxation (5 atoms, 512 k-points, 3 steps): 12 s on 4 vCPUs (Intel Xeon).", "r²SCAN DFPT electron–phonon coupling with its ground state, Boltzmann resistivity and Eliashberg equations (5 atoms, 432 k-points, 16-point q-mesh, 8,192-point fine k- and q-mesh): 71 min on 16 vCPUs (Intel Xeon).", "Together these used 19 vCPU-hours."]}}